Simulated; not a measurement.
{"formula": "Hg3CdS4", "space_group": "I-42m", "property": "point defect", "of": {"defect": "S on Hg's site", "site": ["Hg", "2a", 0, 0, 0]}, "method": {"name": "r²SCAN+rVV10 supercell at one k-point, searched from several starting structures in PBEsol, corrected for its size, and set against HSE06's band edges", "program": "VASP 6.6.1, with our DFT code for the band edges and the permittivity, and pydefect 0.10.1 for the correction", "known_error": "This sort of defect wasn't checked systematically, but donors' levels deeper than 0.1 eV were 0.4 eV from measured ones on average, and anion vacancies' 0.6 eV; formation energies were 0.5 eV off for Schottky and Frenkel pairs, nearly all in halides, and a like calculation of neutral oxygen vacancies was 0.8 eV off."}, "notes": ["Charges from +4 to 0 were calculated, in a supercell of 48 atoms whose images lie 11.0 Å apart. There, at one mean-value k-point, away from Γ, VASP relaxed 16 defect structures with PBEsol, and then, with r²SCAN+rVV10, the best at each charge that the defect held. A relaxation stops, often at its first step in the second functional, once it is predicted to gain under 4 meV more in the first or 8 meV in the second, and that gain is counted. One that runs out of steps may have up to 50 meV left. The size correction (after Kumagai and Oba) uses a static permittivity of 18.3 to 18.4 by axis, from our DFT code's perturbation theory with r²SCAN. That functional gives this crystal a direct gap of only 0.24 eV, so the permittivity is a rough one, from a coarse k-mesh that avoids the points of high symmetry. Of two sites it is on the one that is lowest at a charge of +4, by 0.04 eV in PBEsol. Its other charges were started only there, and on another site its levels may differ.", "The remaining notes are on the crystal's structure and ground state.", "The ground state's two gaps alone don't show whether spin–orbit coupling has inverted the bands."], "caution": "Some of these results are doubtful; see the notes after them.", "structure": {"cell": {"a": 5.883, "c": 11.767}, "sites": [["Hg", "2a", 0, 0, 0], ["Hg", "4d", 0, 0.5, 0.25], ["Cd", "2b", 0, 0, 0.5], ["S", "8i", 0.2484, 0.2484, 0.3758]], "relaxed_in": "r²SCAN+rVV10", "starting_structure": "a calculated one from the Alexandria database"}, "values": {"host_band_gap_eV": 0.82, "stable_charges": [2, 1, 0], "further_charges_may_be_stable": true, "transition_levels": [{"charges": "+2/+1", "above_valence_band_eV": 0.23, "below_conduction_band_eV": 0.58}, {"charges": "+1/0", "above_valence_band_eV": 0.62, "below_conduction_band_eV": 0.2}], "formation_energy_with_fermi_level_at_valence_band_top_eV": {"+4": 1.13, "+2": 0.83, "+1": 1.06, "0": 1.68}, "formation_energy_with_fermi_level_in_mid_gap_eV": 1.47, "growth_for_these_energies": {"favours_the_defect": "most", "chemical_potentials_from_elements_at_0_K_eV": {"S": 0.0, "Hg": -0.48}, "in_equilibrium_with": ["the phases into which the crystal would decompose, in its place", "elemental S", "solid CdS from the Materials Project"]}, "opposite_growth": {"chemical_potentials_from_elements_at_0_K_eV": {"S": -0.48, "Hg": 0.0}, "in_equilibrium_with": ["the phases into which the crystal would decompose, in its place", "elemental Hg", "solid CdS from the Materials Project"], "adds_to_formation_energy_eV": 0.97}, "unpaired_electrons": {"+2": 0, "+1": 1, "0": 0}, "capture_of_a_carrier": {"charge_before": 2, "captures": "electron", "zero_phonon_line_eV": 0.58, "relaxation_energy_eV": 0.58, "mean_phonon_energy_meV": 19, "huang_rhys_factor": null, "classical_barrier_to_nonradiative_capture_eV": 0.0, "emission_peak_if_radiative_eV": null, "emission_width_at_300_K_eV": null}}, "ground_state": {"method": "r²SCAN+rVV10", "program": "our DFT code", "energy_above_hull_meV_per_atom": 35, "magnetic_order": "none"}, "notes_on_the_results": {"notes": ["Aligned by the mean electrostatic potential, HSE06's valence-band top lies 0.33 eV below r²SCAN+rVV10's, and its conduction-band bottom 0.30 eV above r²SCAN+rVV10's, whose gap is 0.19 eV with the supercell's settings. These values leave out spin–orbit coupling, which narrows the ground state's gap by 0.05 eV. Unless it is said below, a deep level stays put while those edges move, so its depth changes by that edge's shift.", "At a charge of +2, it has 3 S at 2.02 to 2.68 Å, where Hg had 4 S at 2.55 Å (of which 1 S is now 2.80 Å away). At a charge of +1, with one unpaired electron and 38% of the atoms' spin on one S, it has 2 S at 2.02 to 2.06 Å, where Hg had 4 S at 2.55 Å (of which 2 S are now 2.96 Å away), and lies 0.7 Å off the site. At a charge of 0, it has 2 S at 2.06 to 2.10 Å, where Hg had 4 S at 2.55 Å (of which 2 S are now 2.96 to 3.20 Å away), and lies 0.9 Å off the site.", "At a charge of +4 it or the atoms near it can rearrange, but the best such structure that was found misses being stable by 0.31 eV where it comes nearest: it has 4 S at 2.04 Å, where Hg had 4 S at 2.55 Å.", "These energies put the crystal 35 meV per atom above its competing phases of other formulas, so it is taken as level with them, which narrows the chemical potentials' range or fixes them.", "At a charge of +2 the defect can capture an electron from the conduction-band bottom, which frees 0.58 eV. The atoms then move, by 17.4 amu^½ Å in mass-weighted distance, and give 0.58 eV to phonons, so the emission peaks at 0.01 eV. Of that relaxation, 0.13 eV is the correction for the cell's size, mostly for the ions' polarisation beyond it. The motion and its forces are only those within the cell. By the forces that set off that motion, the phonons' mean energy is 19 meV, and so the Huang–Rhys factor is 30. That makes the band 0.25 eV wide at half its height in the cold, and 0.42 eV at 300 K. The two states' parabolas cross 0.00 eV up, which is the classical barrier to capture without light. Any error in HSE06's gap passes into these energies. Stiff modes rule the phonons' mean energy, and far softer ones the atoms' motion, so that Huang–Rhys factor can't be trusted. By these energies so much of what the capture frees goes to phonons that it would hardly give light, so its peak and width are only for information. In our tests in GaN, this method's emission peaks were 0.15 to 0.9 eV too low.", "No run was made at a negative charge, since the search stops where PBEsol shows no level of the defect's own for more electrons, so such a state isn't ruled out. That near the valence-band top, and at so high a charge, (+2/+1) may not lie in the gap at all, given the error of the correction for the cell's size.", "These numbers aren't settled, and are only for information. With the Fermi level at the valence-band top, the formation energy came out at 0.91 eV at a charge of +3.", "The level (+2/+1) lies inside r²SCAN's own valence band, and would leave the gap if it moved with that edge to HSE06's. Places off the site weren't searched at a charge of +4, and so small an ion may lie lower at one. Only the nearest neighbours are listed, so longer bonds may be left out.", "The remaining notes are on the crystal's structure and ground state.", "In r²SCAN+rVV10, a gap as narrow as this crystal's is often half the real one, or less."]}, "run_times": {"this_property": ["Our DFT code, r²SCAN single point, 2 runs (8 atoms): 7 s (200 k-points) and 10 s (75 k-points) on 4 vCPUs.", "Our DFT code, r²SCAN single point with band energies, 3 runs (8 atoms): from 7 s (147 k-points, bands at 3 k-points) to 22 s (147 k-points, bands at 70 k-points) on 4 vCPUs, summing to 37 s.", "Our DFT code, HSE06 single point (8 atoms, 75 k-points): 35 s on 16 vCPUs (AMD EPYC).", "Our DFT code, HSE06 single point with band energies (8 atoms, 75 k-points, bands at 3 k-points): 58 s on 16 vCPUs (AMD EPYC).", "Our DFT code, r²SCAN DFPT permittivity and Born charges with their ground state (8 atoms, 75 k-points): 9.1 min on 4 vCPUs (AMD EPYC).", "Our DFT code, r²SCAN DFPT Γ-point phonons with their ground state (8 atoms, 75 k-points): 7.1 min on 16 vCPUs (AMD EPYC).", "pydefect, finite-size charge corrections, 24 runs: 2 to 3 s each on 4 vCPUs, summing to 50 s.", "Its runs, timed or not, include those on the perfect crystal, and any on an element, but not those behind its hull of competing phases."]}}